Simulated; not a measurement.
{"title": "Zr dissolved in NiAl", "series": ["Guests in NiAl, on the Al site", "Guests in NiAl, on the Ni site", "Zr in intermetallic compounds, on a host atom's site"], "method": "Plane-wave PAW DFT in our DFT code, in a neutral periodic cell of the ideal crystal, of fixed size, at 0 K, with no zero-point energy or spin–orbit coupling. The learned potential PET-OMat-S 1.0 proposed starting structures, and gives none of the values. r²SCAN relaxed them with quicker settings: a 2×2×2 k-mesh, a smearing of 0.2 eV, coarser grids, larger cores for a host's late metals, and plane waves that fade out around 390 eV. r²SCAN's energies are single points at those structures, on a 6×6×6 mesh (interpolated from a coarser one) with that cutoff at 510 eV and a search for lower electronic and magnetic states, and are extrapolated from a smearing of 0.1 eV to none. PBEsol, RPBE and optB86b-vdW gave single points on the coarse mesh, with spin only where r²SCAN has moments and with those structures stretched to each one's own lattice, and take r²SCAN's correction for the mesh.", "definitions": "A solution energy is that of putting one guest atom in the crystal, and is positive where that costs energy. The guest comes from hexagonal close-packed Zr. A removed host atom goes to a reservoir at either of two limits. Each is where the host meets that pure element (face-centred cubic Ni; face-centred cubic Al) or, if that comes first, where the other element's vacancies cost nothing. Each method has its own limits, which are named as in r²SCAN. These are outer bounds, which ignore antisites, the host's other compounds and any that the guest would form. A relaxation volume is by how much the defect would swell a free crystal, from the cell's pressure. The strain energy is roughly what that swelling would take off the solution energy, and hasn't been taken off. A route's highest saddle includes the making of any vacancy, and so is its activation energy in equilibrium, along its easiest direction. Routes and sites that aren't listed aren't compared, and may be lower.", "known_errors": "These solution energies haven't been checked against measurements. In compounds, activation energies were on average 51% off the measured ones, and 9 of 10 were too high. That misses our mark for the values. In tests, a final mesh 1.6 times as dense moved 9 solution energies by 0.03 eV on average (0.9% of their size, and 0.06 eV at most). Cells of twice the size moved 15 solution energies by 0.05 eV on average (1.4% of their size, and 0.19 eV at most). VASP in our DFT code's place moved 9 solution energies by 0.01 eV on average (0.3% of their size, and 0.03 eV at most).", "doubts": ["Some of these results are doubtful; see the notes after them."], "host": {"name": "NiAl", "structure": "CsCl type", "space_group": "Pm-3m (221)", "r²SCAN lattice constants, Å": [2.864, 2.864, 2.864], "r²SCAN bulk modulus, GPa": 176, "supercell": "108 sites, at least 12.15 Å from their images", "formation energy, eV per atom": {"r²SCAN": -0.67, "PBEsol": -0.67, "RPBE": -0.64, "optB86b-vdW": -0.66}, "r²SCAN mean Bader charges, e": {"Ni": -1.94, "Al": 1.94}, "r²SCAN chemical potentials, in eV from the pure elements'": {"Ni-rich": {"Ni": 0.0, "Al": -1.35}, "Al-rich (where Ni vacancies cost nothing)": {"Ni": -1.06, "Al": -0.29}}}, "sites": {"on the Ni site": {"solution energy, eV": {"against pure Ni": {"r²SCAN": 3.09, "PBEsol": 2.92, "RPBE": 2.64, "optB86b-vdW": 2.81}, "Ni-rich": {"r²SCAN": 3.09, "PBEsol": 2.92, "RPBE": 2.64, "optB86b-vdW": 2.81}, "Al-rich (where Ni vacancies cost nothing)": {"r²SCAN": 2.03, "PBEsol": 1.8, "RPBE": 1.6, "optB86b-vdW": 1.75}}, "agreement": "r²SCAN, PBEsol, RPBE and optB86b-vdW put its value against pure Ni from 2.64 to 3.09 eV, a spread of 15% of r²SCAN's value.", "in r²SCAN": {"guest's nearest atoms' distances, Å": {"Al": [2.68, 2.68, 2.68, 2.68, 2.68, 2.68, 2.68, 2.68], "Ni": [2.82, 2.82, 2.83, 2.83, 2.83, 2.83]}, "guest's Bader charge, e": 0.87, "guest's Bader volume, Å³": 14.2, "guest's moment, μB": 0.0, "relaxation volume, Å³": 17.3, "those distances in the perfect crystal, Å": {"Al": [2.48, 2.48, 2.48, 2.48, 2.48, 2.48, 2.48, 2.48], "Ni": [2.86, 2.86, 2.86, 2.86, 2.86, 2.86]}, "guest's distance from the site, Å": 0.0, "largest move of a host atom, Å": 0.2, "strain energy of the fixed cell, eV": 0.13, "atoms around the guest (x y z from it, Å)": "Al -1.55 -1.55 -1.54; Al 1.55 -1.55 -1.54; Al -1.55 -1.55 1.55; Al -1.55 1.55 -1.55; Al 1.55 1.55 1.55; Al 1.55 -1.55 1.55; Al -1.55 1.55 1.55; Al 1.55 1.55 -1.55; Ni -2.82 0.00 0.00; Ni 2.82 0.00 0.00; Ni 0.00 -2.83 0.00; Ni 0.00 2.83 0.00; Ni 0.00 0.00 -2.83; Ni 0.00 0.00 2.83"}}, "on the Al site": {"solution energy, eV": {"against pure Al": {"r²SCAN": 1.22, "PBEsol": 1.06, "RPBE": 0.96, "optB86b-vdW": 0.99}, "Ni-rich": {"r²SCAN": -0.12, "PBEsol": -0.29, "RPBE": -0.31, "optB86b-vdW": -0.32}, "Al-rich (where Ni vacancies cost nothing)": {"r²SCAN": 0.94, "PBEsol": 0.83, "RPBE": 0.73, "optB86b-vdW": 0.74}}, "agreement": "r²SCAN, PBEsol, RPBE and optB86b-vdW put its value against pure Al from 0.96 to 1.22 eV, a spread of 21% of r²SCAN's value.", "in r²SCAN": {"guest's nearest atoms' distances, Å": {"Ni": [2.56, 2.56, 2.56, 2.56, 2.56, 2.56, 2.56, 2.56], "Al": [2.92, 2.92, 2.92, 2.92, 2.92, 2.92]}, "guest's Bader charge, e": 1.47, "guest's Bader volume, Å³": 12.0, "guest's moment, μB": 0.0, "relaxation volume, Å³": 10.6, "those distances in the perfect crystal, Å": {"Ni": [2.48, 2.48, 2.48, 2.48, 2.48, 2.48, 2.48, 2.48], "Al": [2.86, 2.86, 2.86, 2.86, 2.86, 2.86]}, "guest's distance from the site, Å": 0.0, "largest move of a host atom, Å": 0.08, "strain energy of the fixed cell, eV": 0.05, "atoms around the guest (x y z from it, Å)": "Ni 1.48 1.48 1.48; Ni 1.48 -1.48 1.48; Ni 1.48 -1.48 -1.48; Ni 1.48 1.48 -1.48; Ni -1.48 1.48 1.48; Ni -1.48 -1.48 1.48; Ni -1.48 -1.48 -1.48; Ni -1.48 1.48 -1.48; Al 0.00 0.00 2.92; Al 0.00 0.00 -2.92; Al 0.00 -2.92 0.00; Al 2.92 0.00 0.00; Al 0.00 2.92 0.00; Al -2.92 0.00 0.00"}}}, "compared": {"Ni-rich": {"lowest of these sites": {"r²SCAN": "Al site", "PBEsol": "Al site", "RPBE": "Al site", "optB86b-vdW": "Al site"}, "each route's highest saddle over the guest on its lowest site, eV": {"by Ni vacancies": {"r²SCAN": 6.59, "PBEsol": 6.61, "RPBE": 6.1, "optB86b-vdW": 6.37}, "by Al vacancies": {"r²SCAN": 2.69, "PBEsol": 2.55, "RPBE": 2.24, "optB86b-vdW": 2.3}}, "lowest of these routes": {"r²SCAN": "by Al vacancies", "PBEsol": "by Al vacancies", "RPBE": "by Al vacancies", "optB86b-vdW": "by Al vacancies"}}, "Al-rich (where Ni vacancies cost nothing)": {"lowest of these sites": {"r²SCAN": "Al site", "PBEsol": "Al site", "RPBE": "Al site", "optB86b-vdW": "Al site"}, "each route's highest saddle over the guest on its lowest site, eV": {"by Ni vacancies": {"r²SCAN": 3.42, "PBEsol": 3.25, "RPBE": 2.98, "optB86b-vdW": 3.18}, "by Al vacancies": {"r²SCAN": 3.75, "PBEsol": 3.66, "RPBE": 3.28, "optB86b-vdW": 3.37}}, "lowest of these routes": {"r²SCAN": "by Ni vacancies", "PBEsol": "by Ni vacancies", "RPBE": "by Ni vacancies", "optB86b-vdW": "by Ni vacancies"}}}, "notes_on_the_results": {"doubts": ["The route by Ni vacancies has doubts, which its own record lists.", "The route by Al vacancies has doubts, which its own record lists."]}, "run_times": ["r²SCAN relaxation of the perfect supercell, in our DFT code (108 atoms): 32 s on 16 vCPUs (AMD EPYC).", "r²SCAN single points at the full cutoff, on the fine mesh with a search for lower electronic states, and on the coarse mesh, in our DFT code, 3 runs (108 atoms): 1,017 to 1,623 s each on 16 vCPUs (AMD EPYC).", "single points in PBEsol, RPBE, optB86b-vdW, in our DFT code, 3 runs (108 atoms): 93 to 207 s each on 8 vCPUs (AMD EPYC).", "relaxations of a reference crystal or molecule in each functional, in our DFT code, 8 runs (1 to 2 atoms): 6 to 23 s each on 8 vCPUs (AMD EPYC, Intel Xeon).", "a search for single sites' forms with the learned potential PET-OMat-S 1.0, which only proposes structures, 2 runs (108 atoms): 34 s each on 4 vCPUs (Intel Xeon).", "r²SCAN relaxations of one site, in our DFT code, 2 runs (108 atoms): 45 to 56 s each on 8 vCPUs (AMD EPYC)."]}